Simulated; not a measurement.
{"formula": "Cu2Ga2Se3S", "space_group": "C2", "property": "point defect", "of": {"defect": "Ni on Cu's site"}, "method": {"name": "r²SCAN supercell at one k-point, searched from several starting structures in PBEsol, corrected for its size, and set against HSE06's band edges", "program": "VASP 6.6.1, with our DFT code for the band edges and the permittivity, and pydefect 0.10.1 for the correction", "known_error": "Twenty-nine levels of Ti to Cu, nearly all in tetrahedral semiconductors, were 0.2 eV from measured ones on average, but both in gaps of over 3.5 eV were 0.8 too high; formation energies were 0.5 eV off for Schottky and Frenkel pairs, nearly all in halides, and a like calculation of neutral oxygen vacancies was 0.8 eV off."}, "notes": ["Charges from +3 to −1 were calculated, in a supercell of 48 atoms whose images lie 10.3 Å apart. There, at one mean-value k-point, away from Γ, VASP relaxed 21 defect structures with PBEsol, and then, with r²SCAN, the best at each charge that the defect held. A relaxation stops, often at its first step in the second functional, once it is predicted to gain under 4 meV more in the first or 8 meV in the second, and that gain is counted. One that runs out of steps may have up to 50 meV left. The size correction (after Kumagai and Oba) uses a static permittivity of 11.0 to 11.8 by axis.", "Where Ni has a partly filled d or f shell, its levels are less sure, since r²SCAN misplaces such a shell.", "The remaining notes are on the crystal's structure and ground state.", "r²SCAN puts Cu's and Ag's filled d levels too high, so such a compound's gap is typically 0.6 to 1.1 eV too narrow, and can close."], "caution": "Some of these results are doubtful; see the notes after them.", "values": {"host_band_gap_eV": 1.54, "stable_charges": [1, 0, -1], "transition_levels": [{"charges": "+1/0", "above_valence_band_eV": 0.69, "below_conduction_band_eV": 0.85}, {"charges": "0/-1", "above_valence_band_eV": 1.5, "below_conduction_band_eV": 0.04}], "formation_energy_with_fermi_level_at_valence_band_top_eV": {"+1": -0.22, "0": 0.47, "-1": 1.97}, "formation_energy_with_fermi_level_in_mid_gap_eV": 0.47, "growth_for_these_energies": {"favours_the_defect": "most", "chemical_potentials_from_elements_at_0_K_eV": {"Ni": -0.16, "Cu": -0.21}, "in_equilibrium_with": ["solid CuGaS₂ from the Materials Project", "solid Ni₅GaSe₂ (structure by analogy)", "solid NiGa₂Se₄ from our own calculations"]}, "unpaired_electrons": {"+1": 2, "0": 1, "-1": 0}, "capture_of_a_carrier": {"charge_before": 1, "captures": "electron", "zero_phonon_line_eV": 0.85, "relaxation_energy_eV": 0.11, "mean_phonon_energy_meV": null, "huang_rhys_factor": null, "classical_barrier_to_nonradiative_capture_eV": null, "emission_peak_if_radiative_eV": 0.74, "emission_width_at_300_K_eV": 0.18}}, "structure": {"cell": {"a": 12.236, "b": 5.542, "c": 5.526, "beta": 116.53}, "sites": [["Cu", "4c", 0.1177, 0, 0.8518], ["Ga", "4c", 0.1232, 0.4804, 0.3787], ["Se", "2a", 0, 0.7396, 0], ["Se", "4c", 0.2502, 0.735, 0.7568], ["S", "2b", 0, 0.2409, 0.5]], "relaxed_in": "r²SCAN", "starting_structure": "a calculated one from the Open Quantum Materials Database"}, "ground_state": {"method": "r²SCAN", "program": "our DFT code", "energy_above_hull_meV_per_atom": 4, "magnetic_order": "none"}, "notes_on_the_results": {"notes": ["Aligned by the mean electrostatic potential, HSE06's valence-band top lies 0.61 eV below r²SCAN's, and its conduction-band bottom 0.20 eV above r²SCAN's, whose gap is 0.73 eV with the supercell's settings. Unless it is said below, a deep level stays put while those edges move, so its depth changes by that edge's shift.", "At a charge of +1, with two unpaired electrons and 67% of the atoms' spin on one Ni, it has 1 S at 2.25 Å and 3 Se at 2.41 Å, where Cu had 1 S at 2.27 Å and 3 Se at 2.42 Å. At a charge of 0, with one unpaired electron and 86% of the atoms' spin on one Ni, it has 1 S at 2.23 Å and 3 Se at 2.39 Å, where Cu had 1 S at 2.27 Å and 3 Se at 2.42 Å. At a charge of −1, it has 1 S at 2.15 Å and 3 Se at 2.33 Å, where Cu had 1 S at 2.27 Å and 3 Se at 2.42 Å.", "These energies put the crystal 4 meV per atom above its competing phases of other formulas, which is within the functional's error, so it is taken as level with them, which narrows the chemical potentials' range or fixes them.", "At a charge of +1 the defect can capture an electron from the conduction-band bottom, which frees 0.85 eV. The atoms then move, by 1.8 amu^½ Å in mass-weighted distance, and give 0.11 eV to phonons, so the emission peaks at 0.74 eV. Of that relaxation, 0.04 eV is the correction for the cell's size, mostly for the ions' polarisation beyond it. The motion and its forces are only those within the cell. They relax too little within the cell for the phonons' energy to be told from noise, but by a classical estimate the band is 0.18 eV wide at half its height at 300 K. As it came, that energy is 24 meV, for a Huang–Rhys factor of 4.4, which is only for information. The two states' parabolas cross 1.3 eV up, which is the classical barrier to capture without light. Any error in HSE06's gap passes into these energies. This isn't the light of a transition within Ni's own d or f shells, which wasn't calculated. With so little relaxation the barrier can't be told from noise either. In our tests in GaN, this method's emission peaks were 0.15 to 0.9 eV too low.", "These numbers aren't settled, and are only for information. With the Fermi level at the valence-band top, the formation energy came out at 2.70 eV at a charge of +3.", "With the Fermi level less than 0.22 eV above the valence-band top its energy is below zero, so it would form until it had pushed the Fermi level back.", "The level (0/−1) lies inside r²SCAN's own conduction band, and would leave the gap if it moved with that edge to HSE06's. The level (0/−1) lies so near the conduction-band bottom that the charge −1 may not be stable. Only the nearest neighbours are listed, so longer bonds may be left out."]}, "run_times": {"this_property": ["Our DFT code, r²SCAN single point (8 atoms, 60 k-points): 14 s on 4 vCPUs (AMD EPYC).", "Our DFT code, HSE06 single point (8 atoms, 5×5×5 k-mesh): 1.7 min on 16 vCPUs (AMD EPYC).", "Our DFT code, r²SCAN single point with band energies (8 atoms, 135 k-points, bands at 4 k-points): 16 s on 4 vCPUs (AMD EPYC).", "Our DFT code, r²SCAN DFPT Γ-point phonons, permittivity and Born charges with their ground state (8 atoms, 245 k-points, further k-points of its own for the field's response): 2.4 min on 16 vCPUs (AMD EPYC).", "pydefect, finite-size charge corrections, 23 runs: 1 to 3 s each on 4 vCPUs (AMD EPYC), summing to 50 s.", "Its runs, timed or not, include those on the perfect crystal, and any on an element, but not those behind its hull of competing phases."]}}